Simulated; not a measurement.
{"material": "amorphous SiO₂/largely crystalline HfO₂ with an oxide layer of 50% Ge and 50% Pm", "family": "dipole layers between amorphous silica and largely crystalline hafnia", "design": {"dopant": "Pm", "codopant": "Ge", "share": 50}, "added_cations_1e14_per_cm2": {"Ge": 3.63, "Pm": 3.63}, "method": "Learned potentials made this structure. NEP89 quenched the two films, and PET-MAD relaxed them, and then, with every mass set to 25 u, melted the middle of the stack at 5000 K, held it at 3200 K for 4.5 ps, cooled it to 1400 K in 9 ps and then to 100 K, and relaxed it. r²SCAN in our DFT code at 500 eV (PAW, Γ point, dipole correction) then relaxed it for up to 12 steps, towards 0.12 eV/Å. Atoms tagged 0 stayed where the potentials put them, and those tagged 2 moved as one body. The undoped stacks' and crystalline oxides' values were calculated beforehand in our DFT code, with the same PAW files. A threshold shift is the vacuum step of a blank, which is the same stack with a layer of HfO₂, less this stack's. The learned potential is poor for open 4f shells, so it melted La in place of Pm, and only the DFT relaxation tells the two apart. There Pm is trivalent, with its 4f electrons held in the core, so their levels are left out of the gap.", "check_against_measurements": "This method missed its check: for six elements, differences between mean shifts were 0.32 V off, where 0.25 was allowed and predicting no change gives 0.44. That supports a large change's direction, and not its size. The other quantities are unchecked. No measured shift was compared for Ge. No measured shift was compared for Pm.", "limits": "There is no silicon channel, gate metal or fixed charge, and the layer was put at the interface by hand. The potentials have no explicit long-range electrostatics. PET-MAD's energies favour large dipoles more than r²SCAN's do, so it probably exaggerates differences between layers. The slab's free faces can set its gap. The melt's height is fixed by an assumed volume for each oxide, which the added thickness mostly repeats.", "note": "This is one small glass. Its step scatters from glass to glass by 0.6 to 1.2 V, depending on the layer, so only the mean of many is a prediction. A state's shares are as our DFT code divides it among the atoms, and another division would give other shares.", "caution": "Some of these results are doubtful; see the notes after them.", "zero_of_the_shifts": "The blank only adds HfO₂ to HfO₂, which should shift nothing, yet its vacuum step lies 0.26 ± 0.05 V from that of the stack with no layer, for an unknown cause. So the zero of these shifts is unsure by about that much, and those from the blank were mostly more negative than the measured ones. This layer's mean shift is negative from the blank and positive from the stack with no layer, so the calculation doesn't show which way it moves a threshold.", "threshold_shift_of_all_cells_V": {"mean": -0.233, "standard_error": 0.072, "cells": 126, "mean_from_the_stack_with_no_layer": 0.036}, "r2SCAN": {"vacuum_step_hafnia_less_silica_eV": -2.159, "slab_gap_eV": 4.041, "highest_filled_state_shares": {"O": 0.96, "Si": 0.02, "Hf": 0.0, "Ge": 0.01, "Pm": 0.01}, "lowest_empty_state_shares": {"O": 0.53, "Si": 0.01, "Hf": 0.29, "Ge": 0.13, "Pm": 0.05}, "threshold_shift_V": 0.382, "largest_force_left_eV_per_angstrom": 0.103, "dopants": {"Ge": {"effective_coordination_number": 3.95, "oxygen_bond_angstrom": 1.765, "share_of_its_oxygens_on_Si": 0.27, "share_of_its_oxygens_on_Hf": 0.53}, "Pm": {"effective_coordination_number": 5.58, "oxygen_bond_angstrom": 2.399, "share_of_its_oxygens_on_Si": 0.41, "share_of_its_oxygens_on_Hf": 0.59}}, "Si_O_Si_bridges": 41, "oxygens_on_one_Si": 15, "O_O_bonds": 0}, "structure_from_the_learned_potentials": {"cell_angstrom": [10.5, 10.5, 30.0], "elements": "O O Si O Si Si Si O O O O Si O O O O O O O Si O Si O Si O Si Si O O Si O Si O O O O O Si O O Si O Si Si O O Si O O O O Si Si O O O Si O Si O O O O O O O O Si O Si Si O O O O O Hf O O Hf Hf Hf O O Hf O O O O O Hf O O Hf Hf Hf Hf O O O O O Hf O Hf O O O Hf O O O O O O O Hf Hf Hf Hf Hf O Hf Hf O O O O O O Hf O O Hf O O O Hf O O Hf O O O Ge O O Pm O O O Pm O O Pm O Ge O O Ge O Ge O O O Pm", "tags": "1010111001001001011010101001001001000011101110100000010011100111011000101121211111112112222112121211112112212112222211111121211111112111122111111111111111111111111111", "positions_angstrom": [[3.699, 1.405, 10.286], [4.858, 1.587, 7.893], [4.923, 6.783, 9.787], [4.294, 5.002, 6.971], [10.446, 0.098, 11.438], [2.821, 0.803, 11.481], [2.844, 5.74, 11.594], [9.667, 4.363, 6.376], [8.791, 8.791, 8.519], [1.253, 1.036, 11.145], [9.619, 6.216, 8.039], [8.195, 3.984, 6.996], [4.005, 5.672, 10.505], [8.882, 0.385, 5.424], [7.023, 5.058, 6.64], [9.734, 0.568, 12.83], [2.601, 3.229, 6.16], [3.233, 2.662, 15.268], [9.742, 7.539, 15.008], [2.325, 1.642, 6.261], [3.556, 7.747, 16.572], [7.65, 1.052, 6.27], [7.745, 2.636, 10.858], [9.894, 7.629, 8.775], [3.131, 9.722, 11.607], [5.708, 5.776, 7.228], [1.197, 8.036, 6.5], [5.437, 9.781, 16.839], [0.794, 8.129, 8.097], [0.125, 5.529, 6.945], [5.53, 7.849, 10.833], [8.999, 10.402, 8.525], [2.305, 1.253, 7.864], [10.216, 6.012, 12.752], [0.942, 1.291, 5.518], [7.701, 0.554, 7.822], [5.988, 5.991, 8.816], [3.509, 1.893, 8.77], [2.176, 9.023, 14.024], [5.03, 8.416, 13.797], [4.641, 4.657, 13.507], [0.524, 9.231, 5.647], [2.145, 8.724, 12.426], [3.197, 7.961, 18.252], [3.166, 4.733, 12.844], [8.339, 3.732, 8.593], [4.153, 1.906, 14.128], [3.242, 3.494, 8.78], [4.696, 9.592, 7.336], [5.389, 7.23, 6.566], [7.774, 2.646, 6.217], [4.857, 0.524, 6.635], [4.173, 8.086, 7.244], [9.779, 4.38, 10.648], [3.883, 7.493, 8.738], [3.593, 0.827, 5.652], [8.273, 3.986, 10.201], [5.286, 4.796, 18.011], [10.456, 5.75, 11.156], [1.544, 5.079, 7.605], [6.196, 0.616, 5.737], [5.537, 5.534, 12.538], [0.614, 9.148, 11.944], [10.052, 7.122, 10.33], [0.556, 6.672, 5.879], [9.461, 0.159, 10.121], [4.836, 5.092, 15.038], [10.387, 0.167, 6.004], [2.803, 8.039, 6.383], [2.924, 4.26, 7.375], [7.157, 5.634, 12.395], [10.269, 0.291, 7.615], [4.96, 2.842, 21.12], [8.47, 1.225, 21.719], [6.005, 4.529, 22.752], [4.995, 0.968, 19.278], [1.73, 6.276, 23.729], [3.182, 1.44, 12.928], [10.137, 10.231, 19.622], [1.345, 6.287, 20.088], [6.348, 6.464, 18.391], [5.896, 9.735, 18.876], [2.949, 7.989, 20.096], [8.384, 7.96, 21.686], [9.416, 1.027, 23.506], [5.157, 3.056, 13.518], [8.192, 9.586, 15.623], [6.004, 1.029, 22.759], [8.202, 2.777, 23.853], [3.06, 8.027, 23.69], [6.893, 6.282, 22.134], [9.78, 6.334, 19.399], [3.051, 4.525, 19.93], [1.731, 9.773, 23.732], [4.011, 8.001, 21.875], [6.894, 2.778, 22.134], [1.725, 3.063, 19.658], [8.2, 6.271, 23.849], [2.289, 1.132, 20.19], [2.594, 9.781, 21.894], [2.559, 2.84, 21.874], [0.473, 4.444, 20.514], [9.417, 4.528, 23.494], [1.578, 5.846, 15.014], [6.846, 0.69, 16.148], [3.056, 1.025, 23.68], [10.479, 2.769, 22.79], [9.701, 8.424, 17.604], [6.894, 9.779, 22.137], [8.412, 4.424, 21.755], [4.956, 6.292, 21.298], [8.199, 9.773, 23.86], [10.478, 6.275, 22.793], [10.478, 9.773, 22.802], [6.003, 8.029, 22.761], [0.691, 4.522, 24.566], [3.961, 4.555, 21.846], [3.867, 1.079, 21.721], [10.081, 3.403, 16.945], [8.996, 4.526, 19.768], [5.434, 2.835, 18.796], [9.69, 4.633, 15.404], [9.416, 8.027, 23.502], [9.175, 8.324, 19.617], [3.058, 4.529, 23.678], [0.515, 8.079, 20.586], [5.133, 0.732, 14.69], [2.473, 9.439, 18.244], [7.558, 0.521, 18.044], [8.429, 4.21, 17.806], [4.045, 9.21, 15.307], [5.008, 9.684, 21.088], [0.69, 1.027, 24.576], [8.651, 1.125, 19.643], [8.015, 1.986, 15.172], [2.174, 6.651, 18.275], [7.246, 5.804, 20.041], [1.73, 2.774, 23.727], [0.689, 8.022, 24.574], [7.276, 2.799, 19.931], [1.628, 9.713, 20.018], [1.074, 4.188, 17.824], [2.598, 0.109, 15.837], [7.495, 9.964, 20.262], [6.151, 8.417, 12.408], [6.002, 2.393, 16.974], [3.052, 2.511, 17.957], [7.098, 4.285, 15.645], [7.339, 8.191, 18.688], [6.749, 10.021, 12.279], [0.643, 1.738, 16.312], [3.016, 5.18, 16.559], [7.473, 5.274, 10.842], [2.619, 7.239, 12.149], [0.138, 10.056, 14.837], [7.427, 7.213, 12.743], [10.458, 5.964, 14.491], [2.472, 6.24, 21.877], [10.019, 2.536, 19.075], [2.427, 1.676, 16.539], [7.723, 4.553, 13.444], [8.588, 7.988, 16.336], [7.383, 6.687, 16.57], [4.858, 7.852, 18.667], [1.488, 5.343, 10.877], [7.479, 1.581, 12.723]]}, "structure_after_r2SCAN": {"cell_angstrom": [10.5, 10.5, 30.0], "elements": "O O Si O Si Si Si O O O O Si O O O O O O O Si O Si O Si O Si Si O O Si O Si O O O O O Si O O Si O Si Si O O Si O O O O Si Si O O O Si O Si O O O O O O O O Si O Si Si O O O O O Hf O O Hf Hf Hf O O Hf O O O O O Hf O O Hf Hf Hf Hf O O O O O Hf O Hf O O O Hf O O O O O O O Hf Hf Hf Hf Hf O Hf Hf O O O O O O Hf O O Hf O O O Hf O O Hf O O O Ge O O Pm O O O Pm O O Pm O Ge O O Ge O Ge O O O Pm", "tags": "1010111001001001011010101001001001000011101110100000010011100111011000101121211111112112222112121211112112212112222211111121211111112111122111111111111111111111111111", "positions_angstrom": [[3.664, 1.361, 10.266], [4.858, 1.587, 7.893], [4.925, 6.788, 9.77], [4.294, 5.002, 6.971], [10.343, 0.144, 11.411], [2.716, 0.768, 11.402], [2.741, 5.712, 11.439], [9.667, 4.363, 6.376], [8.791, 8.791, 8.519], [1.158, 1.037, 11.066], [9.619, 6.216, 8.039], [8.195, 3.984, 6.996], [3.978, 5.675, 10.443], [8.882, 0.385, 5.424], [7.023, 5.058, 6.64], [9.653, 0.634, 12.814], [2.601, 3.229, 6.16], [3.086, 2.656, 15.09], [9.624, 7.495, 14.851], [2.325, 1.642, 6.261], [3.326, 7.581, 16.326], [7.65, 1.052, 6.27], [7.643, 2.599, 10.844], [9.894, 7.629, 8.775], [2.979, 9.68, 11.528], [5.708, 5.776, 7.228], [1.197, 8.036, 6.5], [5.231, 9.691, 16.548], [0.794, 8.129, 8.097], [0.125, 5.529, 6.945], [5.552, 7.87, 10.783], [8.999, 10.402, 8.525], [2.305, 1.253, 7.864], [10.112, 5.944, 12.639], [0.942, 1.291, 5.518], [7.701, 0.554, 7.822], [5.988, 5.991, 8.816], [3.509, 1.893, 8.77], [2.0, 8.881, 13.911], [4.953, 8.39, 13.639], [4.506, 4.679, 13.381], [0.524, 9.231, 5.647], [1.977, 8.673, 12.302], [2.839, 7.825, 17.966], [3.051, 4.721, 12.696], [8.339, 3.732, 8.593], [4.061, 1.918, 13.974], [3.242, 3.494, 8.78], [4.696, 9.592, 7.336], [5.389, 7.23, 6.566], [7.774, 2.646, 6.217], [4.857, 0.524, 6.635], [4.173, 8.086, 7.244], [9.713, 4.291, 10.639], [3.883, 7.493, 8.738], [3.593, 0.827, 5.652], [8.204, 3.939, 10.193], [4.961, 4.732, 17.681], [10.394, 5.682, 11.065], [1.544, 5.079, 7.605], [6.196, 0.616, 5.737], [5.449, 5.586, 12.487], [0.446, 9.174, 11.915], [10.021, 7.102, 10.316], [0.556, 6.672, 5.879], [9.366, 0.201, 10.115], [4.624, 5.073, 14.93], [10.387, 0.167, 6.004], [2.803, 8.039, 6.383], [2.924, 4.26, 7.375], [7.074, 5.605, 12.358], [10.269, 0.291, 7.615], [4.512, 2.745, 20.795], [8.011, 1.122, 21.424], [5.557, 4.437, 22.429], [4.682, 0.861, 18.956], [1.282, 6.184, 23.406], [3.056, 1.414, 12.834], [9.751, 10.171, 19.369], [0.936, 6.191, 19.756], [5.992, 6.421, 18.05], [5.55, 9.638, 18.569], [2.54, 7.883, 19.762], [7.943, 7.854, 21.381], [8.967, 0.935, 23.184], [5.051, 3.085, 13.378], [8.009, 9.528, 15.371], [5.555, 0.937, 22.437], [7.753, 2.685, 23.531], [2.611, 7.935, 23.368], [6.445, 6.19, 21.811], [9.374, 6.256, 19.104], [2.615, 4.451, 19.615], [1.282, 9.681, 23.41], [3.571, 7.911, 21.558], [6.445, 2.686, 21.812], [1.316, 2.968, 19.265], [7.751, 6.179, 23.526], [1.92, 1.042, 19.799], [2.137, 9.699, 21.562], [2.113, 2.727, 21.564], [0.063, 4.346, 20.147], [8.969, 4.436, 23.171], [1.434, 5.775, 14.827], [6.684, 0.617, 15.893], [2.607, 0.933, 23.357], [10.03, 2.677, 22.468], [9.418, 8.359, 17.385], [6.445, 9.687, 21.814], [7.978, 4.343, 21.43], [4.507, 6.198, 20.996], [7.75, 9.681, 23.537], [10.029, 6.183, 22.47], [10.029, 9.681, 22.479], [5.554, 7.937, 22.438], [0.242, 4.43, 24.244], [3.509, 4.459, 21.521], [3.432, 0.991, 21.408], [9.676, 3.141, 16.553], [8.591, 4.446, 19.436], [5.013, 2.738, 18.436], [9.482, 4.571, 15.207], [8.967, 7.935, 23.18], [8.793, 8.266, 19.343], [2.609, 4.437, 23.356], [0.128, 7.996, 20.281], [5.1, 0.772, 14.456], [2.073, 9.285, 17.887], [7.245, 0.418, 17.791], [8.107, 4.105, 17.489], [3.856, 9.061, 15.106], [4.569, 9.603, 20.791], [0.242, 0.935, 24.253], [8.263, 1.064, 19.375], [8.041, 2.024, 15.239], [1.827, 6.5, 17.951], [6.827, 5.751, 19.719], [1.281, 2.682, 23.404], [0.241, 7.93, 24.251], [6.875, 2.719, 19.642], [1.226, 9.631, 19.655], [0.8, 3.872, 17.393], [2.537, 0.069, 15.587], [7.12, 9.842, 19.971], [6.175, 8.429, 12.35], [5.754, 2.334, 16.683], [2.882, 2.452, 17.693], [6.805, 4.25, 15.512], [7.01, 8.118, 18.319], [6.795, 10.029, 12.283], [0.45, 1.504, 16.039], [2.756, 5.034, 16.366], [7.424, 5.244, 10.818], [2.43, 7.204, 11.966], [0.026, 9.903, 14.675], [7.397, 7.176, 12.717], [10.311, 5.893, 14.364], [2.027, 6.153, 21.561], [9.632, 2.424, 18.762], [2.226, 1.614, 16.269], [7.549, 4.454, 13.379], [8.356, 7.909, 16.077], [7.148, 6.59, 16.264], [4.505, 7.778, 18.429], [1.412, 5.267, 10.707], [7.497, 1.593, 12.701]]}, "notes_on_the_results": {"known_limit": "Where our DFT code holds a lanthanide's 4f shell in the core, it uses pslibrary's PAW files with an added f projector. That projector was set by agreement with VASP, so a repeat in VASP isn't wholly independent. "}, "run_times": ["melt and quench of 2 cells with the learned potential PET-MAD, 64 runs (166 atoms): 2,229 to 7,440 s each on 4 vCPUs (AMD EPYC, Intel Xeon).", "r²SCAN relaxation in our DFT code, 127 runs (166 atoms): 146 to 2,264 s each on 16 vCPUs (AMD EPYC, Intel Xeon).", "HSE06 single point in our DFT code, 4 runs (166 atoms): 524 to 1,050 s each on 16 vCPUs (AMD EPYC, Intel Xeon)."]}